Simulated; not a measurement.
{"formula": "PbTiO3", "space_group": "P2_1/m", "property": "infrared spectrum", "method": {"name": "r²SCAN, from the harmonic vibrations at Γ and the Born charges", "program": "dft", "known_error": "In our tests of r²SCAN on 200 measured infrared and Raman lines of 41 crystals, half of the frequencies were within 1.6% and nine in ten within 7%, soft ones worst, but no intensity was compared with a measurement."}, "notes": ["By symmetry, the optical modes are 10Ag + 5Bg, seen in Raman spectra alone; and 4Au + 8Bu, seen in infrared spectra alone.", "Only a few kinds of bond are examined in naming a mode's motion, so it may also stretch others.", "The lines are at their harmonic, transverse frequencies. Stability away from Γ wasn't calculated. Intensities are areas, averaged over directions and for a mole of the formula as it's written. A relative one has the largest as 100, and is null where symmetry forbids the line. Brackets give the direction of the field that is absorbed. Only the main shares of the kinetic energy are given.", "The values leave out spin–orbit coupling.", "The remaining notes are on the crystal's structure and ground state.", "In a wide-gap oxide of Ti, V, Nb, Ta, Mo or W, the gap in r²SCAN is typically 0 to 15% below the measured edge of absorption, by our tests.", "With spin–orbit coupling a gap in r²SCAN is usually too narrow, so it needn't be nearer the real one than the gap without."], "caution": "Some of these results are doubtful; see the notes after them.", "structure": {"cell": {"a": 6.2, "b": 3.839, "c": 6.677, "beta": 106.03}, "sites": [["Pb", "2e", 0.0757, 0.25, 0.2832], ["Ti", "2e", 0.4552, 0.25, 0.8094], ["O", "2e", 0.1678, 0.25, 0.6315], ["O", "2e", 0.5461, 0.25, 0.1196], ["O", "2e", 0.6721, 0.25, 0.687]], "relaxed_in": "r²SCAN", "starting_structure": "a calculated one from the Alexandria database"}, "values": {"infrared_active_lines": 12, "strongest_line_cm-1": 532, "its_intensity_km_per_mol": 1267, "total_intensity_km_per_mol": 6218, "highest_polar_longitudinal_frequency_cm-1": 868, "lines": [{"frequency_cm-1": 45, "symmetry": "Ag", "relative_intensity": null, "raman_active": true, "kinetic_energy": "Pb 94%"}, {"frequency_cm-1": 47, "symmetry": "Bg", "relative_intensity": null, "raman_active": true, "kinetic_energy": "Pb 99%"}, {"frequency_cm-1": 69, "symmetry": "Au (∥ b)", "relative_intensity": 12, "raman_active": false, "kinetic_energy": "Ti 38%, Pb 31%, O 31%"}, {"frequency_cm-1": 76, "symmetry": "Bu (⊥ b)", "relative_intensity": 8, "raman_active": false, "kinetic_energy": "O 48%, Ti 27%, Pb 25%"}, {"frequency_cm-1": 81, "symmetry": "Ag", "relative_intensity": null, "raman_active": true, "kinetic_energy": "O 79%"}, {"frequency_cm-1": 110, "symmetry": "Ag", "relative_intensity": null, "raman_active": true, "kinetic_energy": "Pb 87%"}, {"frequency_cm-1": 154, "symmetry": "Bu (⊥ b)", "relative_intensity": 13, "raman_active": false, "kinetic_energy": "O 42%, Ti 30%, Pb 28%"}, {"frequency_cm-1": 187, "symmetry": "Bg", "relative_intensity": null, "raman_active": true, "kinetic_energy": "Ti 82%, O 18%"}, {"frequency_cm-1": 203, "symmetry": "Ag", "relative_intensity": null, "raman_active": true, "kinetic_energy": "O 80%"}, {"frequency_cm-1": 204, "symmetry": "Bu (⊥ b)", "relative_intensity": 14, "raman_active": false, "kinetic_energy": "O 88%"}, {"frequency_cm-1": 236, "symmetry": "Au (∥ b)", "relative_intensity": 72, "raman_active": false, "kinetic_energy": "O 67%, Ti 33%"}, {"frequency_cm-1": 255, "symmetry": "Ag", "relative_intensity": null, "raman_active": true, "kinetic_energy": "O 65%, Ti 34%"}, {"frequency_cm-1": 273, "symmetry": "Bg", "relative_intensity": null, "raman_active": true, "kinetic_energy": "O 85%, Ti 15%"}, {"frequency_cm-1": 309, "symmetry": "Au (∥ b)", "relative_intensity": 5, "raman_active": false, "kinetic_energy": "O 99%"}, {"frequency_cm-1": 314, "symmetry": "Bg", "relative_intensity": null, "raman_active": true, "kinetic_energy": "O 98%"}, {"frequency_cm-1": 327, "symmetry": "Bu (⊥ b)", "relative_intensity": 7, "raman_active": false, "kinetic_energy": "O 95%"}, {"frequency_cm-1": 337, "symmetry": "Ag", "relative_intensity": null, "raman_active": true, "kinetic_energy": "O 55%, Ti 41%"}, {"frequency_cm-1": 399, "symmetry": "Ag", "relative_intensity": null, "raman_active": true, "kinetic_energy": "O 63%, Ti 36%"}, {"frequency_cm-1": 417, "symmetry": "Bu (⊥ b)", "relative_intensity": 18, "raman_active": false, "kinetic_energy": "O 78%, Ti 19%"}, {"frequency_cm-1": 435, "symmetry": "Au (∥ b)", "relative_intensity": 90, "raman_active": false, "kinetic_energy": "O 87%", "motion": "stretches Ti–O"}, {"frequency_cm-1": 530, "symmetry": "Ag", "relative_intensity": null, "raman_active": true, "kinetic_energy": "O 98%", "motion": "stretches Ti–O"}, {"frequency_cm-1": 532, "symmetry": "Bu (⊥ b)", "relative_intensity": 100, "raman_active": false, "kinetic_energy": "O 56%, Ti 44%", "motion": "stretches Ti–O"}, {"frequency_cm-1": 620, "symmetry": "Bu (⊥ b)", "relative_intensity": 76, "raman_active": false, "kinetic_energy": "O 80%, Ti 20%", "motion": "stretches Ti–O"}, {"frequency_cm-1": 638, "symmetry": "Ag", "relative_intensity": null, "raman_active": true, "kinetic_energy": "O 67%, Ti 33%", "motion": "stretches Ti–O"}, {"frequency_cm-1": 647, "symmetry": "Bg", "relative_intensity": null, "raman_active": true, "kinetic_energy": "O 99%", "motion": "stretches Ti–O"}, {"frequency_cm-1": 754, "symmetry": "Bu (⊥ b)", "relative_intensity": 76, "raman_active": false, "kinetic_energy": "O 82%, Ti 18%", "motion": "stretches Ti–O"}, {"frequency_cm-1": 804, "symmetry": "Ag", "relative_intensity": null, "raman_active": true, "kinetic_energy": "O 80%, Ti 20%", "motion": "stretches Ti–O"}]}, "ground_state": {"method": "r²SCAN", "program": "dft", "energy_above_hull_meV_per_atom": 19, "magnetic_order": "none"}, "notes_on_the_results": {"notes": ["The second strongest line, at 435 cm⁻¹, is 90% as strong as the strongest, so a small error could make them change places.", "The Born charges, as means over directions and each element's atoms, are 3.33 for Pb, 4.62 for Ti and −2.65 for O. A line's dipole needn't follow from the mean Born charges, since their principal values run from −4.30 to −0.86 for O.", "The remaining notes are on the crystal's structure and ground state.", "The crystal lies 19 meV per atom above another structure of this formula, a measured one (COD 2107521) in space group P4mm."]}, "run_times": {"this_property": ["r²SCAN DFPT Γ-point phonons, permittivity and Born charges with their ground state (10 atoms, 60 k-points, further k-points of its own for the field's response): 22 s on 16 vCPUs (AMD EPYC).", "r²SCAN DFPT Γ-point phonons with their ground state (10 atoms, 240 k-points): 39 s on 16 vCPUs (AMD EPYC).", "Together these used 16 vCPU-minutes."]}}